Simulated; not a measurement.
{"formula": "CsMnCl3·2H2O", "space_group": "Pcca", "property": "band gap", "method": {"name": "HSE06, without phonons or spin–orbit coupling", "program": "dft"}, "notes": ["Excitations within a partly filled d shell can absorb light far below this gap.", "Coordinates of k are in the reciprocal axes of the conventional cell.", "The remaining notes are on the crystal's structure and ground state.", "r²SCAN+U can choose the wrong magnetic order, or give one to a crystal that really has none."], "structure": {"cell": {"a": 9.053, "b": 7.314, "c": 11.481}, "sites": [["Cs", "4d", 0.25, 0, 0.1482], ["Mn", "4c", 0, 0.4711, 0.25], ["O", "8f", 0.0705, 0.312, 0.87], ["H", "8f", 0.0227, 0.3069, 0.9462], ["H", "8f", 0.1766, 0.3016, 0.8847], ["Cl", "4e", 0.25, 0.5, 0.1499], ["Cl", "8f", 0.0896, 0.2268, 0.3915]], "relaxed_in": "r²SCAN+U (U = 1.7 eV on Mn)", "starting_structure": "a measured one from the Crystallography Open Database"}, "values": {"band_gap_eV": 5.54, "gap_type": "indirect, but nearly direct", "valence_top_at": "zone-boundary point k = (0, 0, 0.5)", "conduction_bottom_at": "Γ", "least_direct_gap_eV": 5.56, "least_direct_gap_at": "Γ", "sizes_of_the_largest_moments_within_atomic_spheres_μB": {"Mn": 4.29}}, "measured": ["Measured: ordered moment 4 μB (for Mn, 0 K, neutron diffraction)."], "ground_state": {"method": "r²SCAN+U", "program": "dft", "energy_above_hull_meV_per_atom": 0, "band_gap_eV": 4.77, "magnetic_order": "antiferromagnetic"}, "notes_on_the_results": {"notes": ["At their nearest, the two edges' k-points lie 0.27 Å⁻¹ apart."], "on_the_method": {"known_error": "We have no test on such salts of divalent manganese, and in our tests on ten ionic halides without moments, to which it gave 4 to 6 eV, HSE06 was 1.1 to 2.6 eV narrower than the measured band gap."}}, "run_times": {"this_property": ["HSE06 single point with band energies (44 atoms, 8 k-points, bands at 4 k-points, spin-polarised): 52 s on 32 vCPUs (AMD EPYC)."]}}